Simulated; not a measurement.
{"formula": "Sc2ZrGa4", "space_group": "I4/mmm", "property": "plasma frequency and Fermi velocity", "method": {"name": "r²SCAN", "program": "The DFT code and BoltzTraP2 26.3.1", "known_error": "In our tests on 28 metals, its plasma frequencies missed the measured ones by 13% in the median and were mostly too high, most of all in the magnets Fe and FeSn, at 1.7 and 2.6 times the measured."}, "notes": ["BoltzTraP2 interpolated the bands from 163 irreducible k-points. The sums over the Fermi surface are at 300 K, without spin–orbit coupling. The plasma frequency is Drude's, unscreened. All electrons are taken to have one mean free path λ, which isn't calculated. Correlations that make electrons heavier are left out."], "structure": {"cell": {"a": 6.625, "c": 5.948}, "sites": [["Sc", "4d", 0, 0.5, 0.25], ["Zr", "2a", 0, 0, 0], ["Ga", "8h", 0.3061, 0.3061, 0]], "relaxed_in": "r²SCAN", "starting_structure": "a calculated one from the Alexandria database"}, "values": {"plasma_frequency_eV": 4.4, "rms_fermi_velocity_1e5_m_per_s": 4.67, "resistivity_times_mean_free_path_1e-16_ohm_m2": 12.8, "lowest_plasma_frequency_eV": 4.2, "highest_plasma_frequency_eV": 4.79, "resistivity_times_mean_free_path_along_best_axis_1e-16_ohm_m2": 12.1, "resistivity_times_mean_free_path_along_worst_axis_1e-16_ohm_m2": 13.2}, "ground_state": {"method": "r²SCAN", "program": "dft", "energy_above_hull_meV_per_atom": 86, "magnetic_order": "none"}, "notes_on_the_results": {"notes": ["The plasma frequency is 4.20 eV in the ab plane and 4.79 along c, with a root mean square of 4.40. On their own k-mesh, these sums have 0.63 states per eV and atom at the Fermi level.", "The resistivity times λ is 13.2 × 10⁻¹⁶ Ω m² in the ab plane and 12.1 along c, with a harmonic mean of 12.8."]}, "run_times": {"this_property": ["r²SCAN single point with band energies, 2 runs (7 atoms, 7×7×7 k-mesh): 10 s (bands at 66 k-points) and 18 s (bands at 163 k-points) on 4 vCPUs (Intel Xeon).", "r²SCAN single point with band energies (7 atoms, 7×7×7 k-mesh, bands at 320 k-points): 10 s on 16 vCPUs (Intel Xeon).", "BoltzTraP2, band interpolation and Boltzmann transport, 2 runs (7 atoms, 4 bands): 4 s (66 irreducible k-points) and 6 s (163 irreducible k-points) on 4 vCPUs (AMD EPYC).", "Together these used 5.2 vCPU-minutes."]}}